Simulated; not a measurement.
{"material": "amorphous Y₀.₇Ta₀.₃O₁.₅₄N₀.₁₇ on GaN", "family": "amorphous insulators on GaN and silicon carbide", "design": {"channel": "GaN", "host": "Y", "guest": "Ta", "share": 0.3, "nitrogen": 0.1}, "what": "one periodic stack of amorphous Y₀.₇Ta₀.₃O₁.₅₄N₀.₁₇ and GaN(0001), with two interfaces", "formula": "Ga120Ta12Y28H18N128O69", "method": "Quenched from the melt with the learned potential PET-MAD, and partly relaxed in r²SCAN with the channel's inner planes held. The barriers use this stack's line-up, HSE06 edges for the channel, and dielectric-dependent PBE0 edges for the vibrating glass. The channel is two mirrored halves, whose backs are capped with hydrogen and face each other across a gap.", "check_against_measurements": {"summary": "Barriers for holes were compared with 18 photoemission values from three groups, mostly of simple oxides on GaN. A change of insulator within one group's values was 0.63 eV off, against 1.03 eV for predicting no change, but among the metal oxides alone it was hardly better than predicting no change. Barriers for electrons failed the same check (1.6 eV off, no better than no change), and oxynitrides, the interface's own dipole and the other properties are unchecked.", "properties": {"barrier for holes": {"bar": "missed, with an error in a change of 0.63 eV, where 0.5 was allowed and predicting no change gives 1.03", "least_change_taken_as_resolved": "0.65 eV"}}, "failed": {"barrier for electrons": "an error in a change of 1.63 eV, against a bar of 0.50 and 1.60 for predicting no change"}}, "known_limit": "Against 12 measured cases on GaN and SiC, ten of this method's conduction edges were within about 0.8 eV, as often high as low. MgO's was about 3 eV too low, and that of an oxide of Al and Ti 1.5 eV too high. So a change in the barrier for electrons between insulators was no better than predicting none.", "caveats": ["By our own rule, a cell is partly crystallised if its cations' strongest Bragg peak is over half a perfect crystal's. Glassy ones have 0.15 to 0.4 of it, and some lie between.", "The hybrid's gaps of these glasses can miss those of real films by about 2 eV either way. Silica's is 9.9 eV against a measured 8.9 (Afanas'ev and Stesmans, 2000), and MgO's barriers on GaN are 2.3 eV for holes and 0.1 for electrons, against a measured 1.2 and 2.8 (Supardan and colleagues, 2019)."], "quench_ps": 13.8, "partly_crystallised": false, "strongest_bragg_peak_of_the_cations": 0.314, "barriers_ev": {"electrons": 1.742, "holes": 0.371}, "r2scan_gap_at_one_k_point_ev": 1.503, "largest_force_left_ev_angstrom": 0.376, "structure_from_learned_potential": {"lattice_angstrom": [[9.567, 5.524, 0.0], [-9.567, 5.524, 0.0], [0.0, 0.0, 46.11]], "sites_fractional": [["Ga", 0.0012, 0.4962, 0.6052], ["Ga", 0.1685, 0.8355, 0.6086], ["Ga", 0.9905, 0.9921, 0.608], ["Ga", 0.1621, 0.3294, 0.6099], ["Ga", 0.3312, 0.6623, 0.6106], ["Ga", 0.3324, 0.1646, 0.6084], ["Ga", 0.5003, 0.4915, 0.6139], ["Ga", 0.6594, 0.8261, 0.6104], ["Ga", 0.4982, 0.9921, 0.6092], ["Ga", 0.6681, 0.3258, 0.6098], ["Ga", 0.8319, 0.6626, 0.6004], ["Ga", 0.8266, 0.154, 0.6078], ["N", 0.169, 0.668, 0.5944], ["N", 0.3347, 0.9992, 0.5945], ["N", 0.1612, 0.1614, 0.5955], ["N", 0.3344, 0.495, 0.5972], ["N", 0.4956, 0.8255, 0.5946], ["N", 0.5023, 0.3315, 0.5959], ["N", 0.6617, 0.6591, 0.5961], ["N", 0.825, 0.9884, 0.5936], ["N", 0.6631, 0.1594, 0.5947], ["N", 0.832, 0.4955, 0.5937], ["N", 0.9993, 0.8304, 0.594], ["N", 0.9954, 0.324, 0.594], ["Ga", 0.1686, 0.6679, 0.5522], ["Ga", 0.3344, 0.0004, 0.5523], ["Ga", 0.1662, 0.1665, 0.5527], ["Ga", 0.3338, 0.4996, 0.5536], ["Ga", 0.4992, 0.8325, 0.5526], ["Ga", 0.5006, 0.3339, 0.5532], ["Ga", 0.6631, 0.6657, 0.5522], ["Ga", 0.8319, 0.9984, 0.5519], ["Ga", 0.6658, 0.1653, 0.5524], ["Ga", 0.8327, 0.4974, 0.5509], ["Ga", 0.0021, 0.835, 0.5511], ["Ga", 0.9997, 0.331, 0.5519], ["N", 0.0, 0.5, 0.5383], ["N", 0.1667, 0.8333, 0.5383], ["N", 0.0, 0.0, 0.5383], ["N", 0.1667, 0.3333, 0.5383], ["N", 0.3333, 0.6667, 0.5383], ["N", 0.3333, 0.1667, 0.5383], ["N", 0.5, 0.5, 0.5383], ["N", 0.6667, 0.8333, 0.5383], ["N", 0.5, 0.0, 0.5383], ["N", 0.6667, 0.3333, 0.5383], ["N", 0.8333, 0.6667, 0.5383], ["N", 0.8333, 0.1667, 0.5383], ["Ga", 0.0, 0.5, 0.4958], ["Ga", 0.1667, 0.8333, 0.4958], ["Ga", 0.0, 0.0, 0.4958], ["Ga", 0.1667, 0.3333, 0.4958], ["Ga", 0.3333, 0.6667, 0.4958], ["Ga", 0.3333, 0.1667, 0.4958], ["Ga", 0.5, 0.5, 0.4958], ["Ga", 0.6667, 0.8333, 0.4958], ["Ga", 0.5, 0.0, 0.4958], ["Ga", 0.6667, 0.3333, 0.4958], ["Ga", 0.8333, 0.6667, 0.4958], ["Ga", 0.8333, 0.1667, 0.4958], ["N", 0.1667, 0.6667, 0.482], ["N", 0.3333, 1.0, 0.482], ["N", 0.1667, 0.1667, 0.482], ["N", 0.3333, 0.5, 0.482], ["N", 0.5, 0.8333, 0.482], ["N", 0.5, 0.3333, 0.482], ["N", 0.6667, 0.6667, 0.482], ["N", 0.8333, 1.0, 0.482], ["N", 0.6667, 0.1667, 0.482], ["N", 0.8333, 0.5, 0.482], ["N", 0.0, 0.8333, 0.482], ["N", 1.0, 0.3333, 0.482], ["Ga", 0.1667, 0.6667, 0.4395], ["Ga", 0.3333, 1.0, 0.4395], ["Ga", 0.1667, 0.1667, 0.4395], ["Ga", 0.3333, 0.5, 0.4395], ["Ga", 0.5, 0.8333, 0.4395], ["Ga", 0.5, 0.3333, 0.4395], ["Ga", 0.6667, 0.6667, 0.4395], ["Ga", 0.8333, 1.0, 0.4395], ["Ga", 0.6667, 0.1667, 0.4395], ["Ga", 0.8333, 0.5, 0.4395], ["Ga", 0.0, 0.8333, 0.4395], ["Ga", 1.0, 0.3333, 0.4395], ["N", 0.0, 0.5, 0.4256], ["N", 0.1667, 0.8333, 0.4256], ["N", 0.0, 0.0, 0.4256], ["N", 0.1667, 0.3333, 0.4256], ["N", 0.3333, 0.6667, 0.4256], ["N", 0.3333, 0.1667, 0.4256], ["N", 0.5, 0.5, 0.4256], ["N", 0.6667, 0.8333, 0.4256], ["N", 0.5, 0.0, 0.4256], ["N", 0.6667, 0.3333, 0.4256], ["N", 0.8333, 0.6667, 0.4256], ["N", 0.8333, 0.1667, 0.4256], ["Ga", 0.0, 0.5, 0.3832], ["Ga", 0.1667, 0.8333, 0.3832], ["Ga", 0.0, 0.0, 0.3832], ["Ga", 0.1667, 0.3333, 0.3832], ["Ga", 0.3333, 0.6667, 0.3832], ["Ga", 0.3333, 0.1667, 0.3832], ["Ga", 0.5, 0.5, 0.3832], ["Ga", 0.6667, 0.8333, 0.3832], ["Ga", 0.5, 0.0, 0.3832], ["Ga", 0.6667, 0.3333, 0.3832], ["Ga", 0.8333, 0.6667, 0.3832], ["Ga", 0.8333, 0.1667, 0.3832], ["N", 0.1667, 0.6667, 0.3693], ["N", 0.3333, 1.0, 0.3693], ["N", 0.1667, 0.1667, 0.3693], ["N", 0.3333, 0.5, 0.3693], ["N", 0.5, 0.8333, 0.3693], ["N", 0.5, 0.3333, 0.3693], ["N", 0.6667, 0.6667, 0.3693], ["N", 0.8333, 1.0, 0.3693], ["N", 0.6667, 0.1667, 0.3693], ["N", 0.8333, 0.5, 0.3693], ["N", 0.0, 0.8333, 0.3693], ["N", 1.0, 0.3333, 0.3693], ["H", 0.3333, 1.0, 0.3472], ["H", 0.1667, 0.1667, 0.3472], ["H", 0.3333, 0.5, 0.3472], ["H", 0.5, 0.8333, 0.3472], ["H", 0.6667, 0.6667, 0.3472], ["H", 0.6667, 0.1667, 0.3472], ["H", 0.8333, 0.5, 0.3472], ["H", 0.0, 0.8333, 0.3472], ["H", 1.0, 0.3333, 0.3472], ["Ga", 0.9998, 0.5042, 0.9992], ["Ga", 0.1713, 0.8342, 0.0002], ["Ga", 0.004, 0.0025, 0.0018], ["Ga", 0.1636, 0.3308, 0.9979], ["Ga", 0.3278, 0.6614, 0.0001], ["Ga", 0.3369, 0.1695, 0.0], ["Ga", 0.5017, 0.5052, 0.0021], ["Ga", 0.67, 0.8406, 0.0029], ["Ga", 0.504, 0.0084, 0.0017], ["Ga", 0.6693, 0.3401, 0.9993], ["Ga", 0.8323, 0.6722, 0.001], ["Ga", 0.8354, 0.1686, 0.0008], ["N", 0.1654, 0.6666, 0.0146], ["N", 0.3354, 0.0036, 0.0146], ["N", 0.1708, 0.1702, 0.0141], ["N", 0.3307, 0.4967, 0.0136], ["N", 0.4976, 0.835, 0.0132], ["N", 0.5031, 0.3385, 0.0139], ["N", 0.6662, 0.6707, 0.0152], ["N", 0.8377, 0.0043, 0.0153], ["N", 0.6718, 0.1741, 0.0139], ["N", 0.8336, 0.5051, 0.0134], ["N", 0.0027, 0.8343, 0.0137], ["N", 0.0013, 0.3373, 0.0132], ["Ga", 0.1662, 0.6664, 0.0564], ["Ga", 0.3332, 0.0005, 0.0566], ["Ga", 0.1678, 0.168, 0.0562], ["Ga", 0.3322, 0.499, 0.0562], ["Ga", 0.4989, 0.8331, 0.0563], ["Ga", 0.5005, 0.3336, 0.0564], ["Ga", 0.6669, 0.6668, 0.0572], ["Ga", 0.8345, 0.001, 0.0572], ["Ga", 0.6679, 0.1682, 0.0565], ["Ga", 0.8336, 0.5003, 0.056], ["Ga", 0.0007, 0.8334, 0.0563], ["Ga", 0.0009, 0.3343, 0.0558], ["N", 0.0, 0.5, 0.0702], ["N", 0.1667, 0.8333, 0.0702], ["N", 0.0, 0.0, 0.0702], ["N", 0.1667, 0.3333, 0.0702], ["N", 0.3333, 0.6667, 0.0702], ["N", 0.3333, 0.1667, 0.0702], ["N", 0.5, 0.5, 0.0702], ["N", 0.6667, 0.8333, 0.0702], ["N", 0.5, 0.0, 0.0702], ["N", 0.6667, 0.3333, 0.0702], ["N", 0.8333, 0.6667, 0.0702], ["N", 0.8333, 0.1667, 0.0702], ["Ga", 0.0, 0.5, 0.1126], ["Ga", 0.1667, 0.8333, 0.1126], ["Ga", 0.0, 0.0, 0.1126], ["Ga", 0.1667, 0.3333, 0.1126], ["Ga", 0.3333, 0.6667, 0.1126], ["Ga", 0.3333, 0.1667, 0.1126], ["Ga", 0.5, 0.5, 0.1126], ["Ga", 0.6667, 0.8333, 0.1126], ["Ga", 0.5, 0.0, 0.1126], ["Ga", 0.6667, 0.3333, 0.1126], ["Ga", 0.8333, 0.6667, 0.1126], ["Ga", 0.8333, 0.1667, 0.1126], ["N", 0.1667, 0.6667, 0.1265], ["N", 0.3333, 1.0, 0.1265], ["N", 0.1667, 0.1667, 0.1265], ["N", 0.3333, 0.5, 0.1265], ["N", 0.5, 0.8333, 0.1265], ["N", 0.5, 0.3333, 0.1265], ["N", 0.6667, 0.6667, 0.1265], ["N", 0.8333, 1.0, 0.1265], ["N", 0.6667, 0.1667, 0.1265], ["N", 0.8333, 0.5, 0.1265], ["N", 0.0, 0.8333, 0.1265], ["N", 1.0, 0.3333, 0.1265], ["Ga", 0.1667, 0.6667, 0.169], ["Ga", 0.3333, 1.0, 0.169], ["Ga", 0.1667, 0.1667, 0.169], ["Ga", 0.3333, 0.5, 0.169], ["Ga", 0.5, 0.8333, 0.169], ["Ga", 0.5, 0.3333, 0.169], ["Ga", 0.6667, 0.6667, 0.169], ["Ga", 0.8333, 1.0, 0.169], ["Ga", 0.6667, 0.1667, 0.169], ["Ga", 0.8333, 0.5, 0.169], ["Ga", 0.0, 0.8333, 0.169], ["Ga", 1.0, 0.3333, 0.169], ["N", 0.0, 0.5, 0.1829], ["N", 0.1667, 0.8333, 0.1829], ["N", 0.0, 0.0, 0.1829], ["N", 0.1667, 0.3333, 0.1829], ["N", 0.3333, 0.6667, 0.1829], ["N", 0.3333, 0.1667, 0.1829], ["N", 0.5, 0.5, 0.1829], ["N", 0.6667, 0.8333, 0.1829], ["N", 0.5, 0.0, 0.1829], ["N", 0.6667, 0.3333, 0.1829], ["N", 0.8333, 0.6667, 0.1829], ["N", 0.8333, 0.1667, 0.1829], ["Ga", 0.0, 0.5, 0.2253], ["Ga", 0.1667, 0.8333, 0.2253], ["Ga", 0.0, 0.0, 0.2253], ["Ga", 0.1667, 0.3333, 0.2253], ["Ga", 0.3333, 0.6667, 0.2253], ["Ga", 0.3333, 0.1667, 0.2253], ["Ga", 0.5, 0.5, 0.2253], ["Ga", 0.6667, 0.8333, 0.2253], ["Ga", 0.5, 0.0, 0.2253], ["Ga", 0.6667, 0.3333, 0.2253], ["Ga", 0.8333, 0.6667, 0.2253], ["Ga", 0.8333, 0.1667, 0.2253], ["N", 0.1667, 0.6667, 0.2392], ["N", 0.3333, 1.0, 0.2392], ["N", 0.1667, 0.1667, 0.2392], ["N", 0.3333, 0.5, 0.2392], ["N", 0.5, 0.8333, 0.2392], ["N", 0.5, 0.3333, 0.2392], ["N", 0.6667, 0.6667, 0.2392], ["N", 0.8333, 1.0, 0.2392], ["N", 0.6667, 0.1667, 0.2392], ["N", 0.8333, 0.5, 0.2392], ["N", 0.0, 0.8333, 0.2392], ["N", 1.0, 0.3333, 0.2392], ["H", 0.3333, 1.0, 0.2613], ["H", 0.1667, 0.1667, 0.2613], ["H", 0.3333, 0.5, 0.2613], ["H", 0.5, 0.8333, 0.2613], ["H", 0.6667, 0.6667, 0.2613], ["H", 0.6667, 0.1667, 0.2613], ["H", 0.8333, 0.5, 0.2613], ["H", 0.0, 0.8333, 0.2613], ["H", 1.0, 0.3333, 0.2613], ["O", 0.3302, 0.6851, 0.8507], ["O", 0.0214, 0.014, 0.9617], ["O", 0.888, 0.285, 0.72], ["Y", 0.0371, 0.203, 0.7398], ["Ta", 0.3496, 0.1392, 0.878], ["Y", 0.6117, 0.4866, 0.8553], ["O", 0.8143, 0.6477, 0.8475], ["O", 0.1113, 0.7899, 0.831], ["Y", 0.6528, 0.422, 0.681], ["O", 0.8205, 0.839, 0.7028], ["O", 0.8376, 0.5543, 0.7922], ["O", 0.2122, 0.1709, 0.9065], ["Ta", 0.6745, 0.4737, 0.7672], ["Ta", 0.5392, 0.1831, 0.8286], ["N", 0.644, 0.0137, 0.7616], ["O", 0.6047, 0.0568, 0.8164], ["O", 0.704, 0.3327, 0.6484], ["Y", 0.3345, 0.4838, 0.6799], ["O", 0.4256, 0.0468, 0.7466], ["O", 0.3633, 0.1852, 0.9604], ["O", 0.2713, 0.4709, 0.7983], ["O", 0.4502, 0.0574, 0.8633], ["O", 0.6803, 0.1934, 0.9112], ["N", 0.7405, 0.4007, 0.738], ["Y", 0.348, 0.3429, 0.934], ["O", 0.925, 0.9489, 0.8346], ["O", 0.722, 0.644, 0.9066], ["Ta", 0.9815, 0.1429, 0.9386], ["Ta", 0.8019, 0.9574, 0.6738], ["Ta", 0.0843, 0.3568, 0.8135], ["O", 0.0221, 0.4951, 0.6438], ["O", 0.1651, 0.8507, 0.6482], ["O", 0.3233, 0.8237, 0.6968], ["Y", 0.14, 0.9575, 0.9305], ["N", 0.144, 0.3088, 0.9563], ["O", 0.8448, 0.1443, 0.9609], ["Y", 0.1218, 0.6699, 0.8648], ["Y", 0.6725, 0.8345, 0.7391], ["Ta", 0.94, 0.4797, 0.7286], ["N", 0.6565, 0.9703, 0.6988], ["O", 0.6639, 0.3463, 0.9585], ["O", 0.3037, 0.6417, 0.9608], ["Y", 0.3768, 0.8385, 0.9385], ["Y", 0.3534, 0.0179, 0.6743], ["Ta", 0.6527, 0.6952, 0.9401], ["N", 0.3508, 0.7721, 0.7801], ["O", 0.3047, 0.4694, 0.9002], ["O", 0.1743, 0.0108, 0.7076], ["O", 0.1981, 0.8441, 0.9609], ["O", 0.5098, 0.4808, 0.6549], ["N", 0.6407, 0.8182, 0.6512], ["O", 0.494, 0.2972, 0.9061], ["O", 0.8247, 0.1266, 0.6475], ["Y", 0.1393, 0.1329, 0.6721], ["Y", 0.9528, 0.3156, 0.6713], ["O", 0.4801, 0.3973, 0.7554], ["O", 0.9333, 0.9893, 0.9075], ["Y", 0.7916, 0.0433, 0.7993], ["O", 0.8954, 0.528, 0.6908], ["O", 0.9935, 0.2563, 0.9048], ["O", 0.1687, 0.2538, 0.83], ["O", 0.3218, 0.162, 0.648], ["Y", 0.1183, 0.6665, 0.6723], ["Y", 0.8372, 0.2917, 0.8762], ["O", 0.4823, 0.9631, 0.6491], ["Y", 0.1288, 0.485, 0.9297], ["Y", 0.6491, 0.1474, 0.7249], ["Y", 0.8698, 0.5659, 0.929], ["Ta", 0.4937, 0.8178, 0.6775], ["O", 0.3681, 0.0485, 0.805], ["O", 0.0569, 0.5012, 0.8293], ["O", 0.9678, 0.4915, 0.8962], ["O", 0.569, 0.538, 0.8098], ["Y", 0.9032, 0.8173, 0.8755], ["Y", 0.3444, 0.1928, 0.7339], ["O", 0.5835, 0.3059, 0.7956], ["O", 0.0237, 0.7616, 0.9049], ["O", 0.1614, 0.0115, 0.8651], ["O", 0.6896, 0.8468, 0.963], ["Y", 0.2745, 0.6765, 0.7342], ["O", 0.9578, 0.9698, 0.6478], ["O", 0.7349, 0.6665, 0.7555], ["O", 0.3305, 0.6581, 0.6517], ["O", 0.5382, 0.6414, 0.8602], ["O", 0.2061, 0.1647, 0.7716], ["O", 0.9719, 0.2458, 0.7837], ["O", 0.0649, 0.4992, 0.7609], ["O", 0.1533, 0.3258, 0.6509], ["Y", 0.1458, 0.9953, 0.813], ["O", 0.5227, 0.0379, 0.9614], ["O", 0.69, 0.3255, 0.8516], ["O", 0.5149, 0.5357, 0.9597], ["O", 0.0574, 0.693, 0.7339], ["O", 0.5099, 0.2145, 0.6996], ["Ta", 0.4676, 0.9707, 0.779], ["O", 0.8063, 0.6795, 0.9607], ["Y", 0.3708, 0.3346, 0.799], ["Y", 0.0689, 0.6645, 0.7908], ["Ta", 0.5431, 0.1862, 0.9345], ["O", 0.2633, 0.6914, 0.9036], ["O", 0.9251, 0.2189, 0.842], ["Y", 0.8084, 0.7402, 0.8044], ["O", 0.8958, 0.9884, 0.7555], ["O", 0.9622, 0.1264, 0.6949], ["O", 0.5342, 0.7529, 0.9158], ["O", 0.0227, 0.8393, 0.7811], ["O", 0.9876, 0.5121, 0.9593], ["O", 0.1274, 0.5064, 0.7027], ["O", 0.6618, 0.8183, 0.7966], ["Ta", 0.4059, 0.6472, 0.8843], ["Y", 0.0493, 0.1437, 0.8687], ["N", 0.4589, 0.6817, 0.709], ["Y", 0.9867, 0.8546, 0.734], ["Y", 0.4545, 0.6734, 0.8121], ["O", 0.3635, 0.0247, 0.9161], ["O", 0.243, 0.2969, 0.7096], ["N", 0.4146, 0.264, 0.8457]]}, "structure_after_r2scan": {"lattice_angstrom": [[9.567, 5.524, 0.0], [-9.567, 5.524, 0.0], [0.0, 0.0, 46.11]], "sites_fractional": [["Ga", 0.0029, 0.4993, 0.6054], ["Ga", 0.169, 0.8364, 0.6087], ["Ga", 0.9918, 0.9952, 0.6082], ["Ga", 0.1631, 0.3323, 0.6099], ["Ga", 0.3326, 0.6651, 0.6106], ["Ga", 0.3321, 0.1659, 0.6081], ["Ga", 0.4994, 0.4931, 0.6136], ["Ga", 0.6608, 0.8295, 0.6104], ["Ga", 0.4987, 0.9946, 0.609], ["Ga", 0.6661, 0.327, 0.6085], ["Ga", 0.8323, 0.6644, 0.6007], ["Ga", 0.8284, 0.1582, 0.6078], ["N", 0.1707, 0.6703, 0.5941], ["N", 0.3348, 0.0007, 0.5943], ["N", 0.1616, 0.1639, 0.5953], ["N", 0.3348, 0.4975, 0.5969], ["N", 0.4968, 0.8281, 0.5945], ["N", 0.5009, 0.3331, 0.5953], ["N", 0.6622, 0.6615, 0.5961], ["N", 0.8265, 0.9917, 0.5937], ["N", 0.6639, 0.1608, 0.5943], ["N", 0.8329, 0.4975, 0.5936], ["N", 0.9997, 0.8326, 0.5942], ["N", 0.9967, 0.3272, 0.594], ["Ga", 0.169, 0.6683, 0.5523], ["Ga", 0.3344, 0.0006, 0.5524], ["Ga", 0.1661, 0.167, 0.5528], ["Ga", 0.3338, 0.4999, 0.5538], ["Ga", 0.4992, 0.8327, 0.5527], ["Ga", 0.5001, 0.3341, 0.5531], ["Ga", 0.663, 0.666, 0.5525], ["Ga", 0.832, 0.9988, 0.5522], ["Ga", 0.666, 0.1652, 0.5524], ["Ga", 0.833, 0.4979, 0.5511], ["Ga", 0.0021, 0.8353, 0.5514], ["Ga", 0.9999, 0.3314, 0.5521], ["N", 0.0, 0.5, 0.5383], ["N", 0.1667, 0.8333, 0.5383], ["N", 0.0, 0.0, 0.5383], ["N", 0.1667, 0.3333, 0.5383], ["N", 0.3333, 0.6667, 0.5383], ["N", 0.3333, 0.1667, 0.5383], ["N", 0.5, 0.5, 0.5383], ["N", 0.6667, 0.8333, 0.5383], ["N", 0.5, 0.0, 0.5383], ["N", 0.6667, 0.3333, 0.5383], ["N", 0.8333, 0.6667, 0.5383], ["N", 0.8333, 0.1667, 0.5383], ["Ga", 0.0, 0.5, 0.4958], ["Ga", 0.1667, 0.8333, 0.4958], ["Ga", 0.0, 0.0, 0.4958], ["Ga", 0.1667, 0.3333, 0.4958], ["Ga", 0.3333, 0.6667, 0.4958], ["Ga", 0.3333, 0.1667, 0.4958], ["Ga", 0.5, 0.5, 0.4958], ["Ga", 0.6667, 0.8333, 0.4958], ["Ga", 0.5, 0.0, 0.4958], ["Ga", 0.6667, 0.3333, 0.4958], ["Ga", 0.8333, 0.6667, 0.4958], ["Ga", 0.8333, 0.1667, 0.4958], ["N", 0.1667, 0.6667, 0.482], ["N", 0.3333, 1.0, 0.482], ["N", 0.1667, 0.1667, 0.482], ["N", 0.3333, 0.5, 0.482], ["N", 0.5, 0.8333, 0.482], ["N", 0.5, 0.3333, 0.482], ["N", 0.6667, 0.6667, 0.482], ["N", 0.8333, 1.0, 0.482], ["N", 0.6667, 0.1667, 0.482], ["N", 0.8333, 0.5, 0.482], ["N", 0.0, 0.8333, 0.482], ["N", 1.0, 0.3333, 0.482], ["Ga", 0.1667, 0.6667, 0.4395], ["Ga", 0.3333, 1.0, 0.4395], ["Ga", 0.1667, 0.1667, 0.4395], ["Ga", 0.3333, 0.5, 0.4395], ["Ga", 0.5, 0.8333, 0.4395], ["Ga", 0.5, 0.3333, 0.4395], ["Ga", 0.6667, 0.6667, 0.4395], ["Ga", 0.8333, 1.0, 0.4395], ["Ga", 0.6667, 0.1667, 0.4395], ["Ga", 0.8333, 0.5, 0.4395], ["Ga", 0.0, 0.8333, 0.4395], ["Ga", 1.0, 0.3333, 0.4395], ["N", 0.0, 0.5, 0.4256], ["N", 0.1667, 0.8333, 0.4256], ["N", 0.0, 0.0, 0.4256], ["N", 0.1667, 0.3333, 0.4256], ["N", 0.3333, 0.6667, 0.4256], ["N", 0.3333, 0.1667, 0.4256], ["N", 0.5, 0.5, 0.4256], ["N", 0.6667, 0.8333, 0.4256], ["N", 0.5, 0.0, 0.4256], ["N", 0.6667, 0.3333, 0.4256], ["N", 0.8333, 0.6667, 0.4256], ["N", 0.8333, 0.1667, 0.4256], ["Ga", 0.0, 0.5, 0.3832], ["Ga", 0.1667, 0.8333, 0.3832], ["Ga", 0.0, 0.0, 0.3832], ["Ga", 0.1667, 0.3333, 0.3832], ["Ga", 0.3333, 0.6667, 0.3832], ["Ga", 0.3333, 0.1667, 0.3832], ["Ga", 0.5, 0.5, 0.3832], ["Ga", 0.6667, 0.8333, 0.3832], ["Ga", 0.5, 0.0, 0.3832], ["Ga", 0.6667, 0.3333, 0.3832], ["Ga", 0.8333, 0.6667, 0.3832], ["Ga", 0.8333, 0.1667, 0.3832], ["N", 0.1667, 0.6667, 0.3693], ["N", 0.3333, 1.0, 0.3693], ["N", 0.1667, 0.1667, 0.3693], ["N", 0.3333, 0.5, 0.3693], ["N", 0.5, 0.8333, 0.3693], ["N", 0.5, 0.3333, 0.3693], ["N", 0.6667, 0.6667, 0.3693], ["N", 0.8333, 1.0, 0.3693], ["N", 0.6667, 0.1667, 0.3693], ["N", 0.8333, 0.5, 0.3693], ["N", 0.0, 0.8333, 0.3693], ["N", 1.0, 0.3333, 0.3693], ["H", 0.3333, 1.0, 0.3472], ["H", 0.1667, 0.1667, 0.3472], ["H", 0.3333, 0.5, 0.3472], ["H", 0.5, 0.8333, 0.3472], ["H", 0.6667, 0.6667, 0.3472], ["H", 0.6667, 0.1667, 0.3472], ["H", 0.8333, 0.5, 0.3472], ["H", 0.0, 0.8333, 0.3472], ["H", 1.0, 0.3333, 0.3472], ["Ga", 0.9999, 0.5048, 0.9989], ["Ga", 0.1729, 0.8347, 0.0001], ["Ga", 0.0042, 0.0028, 0.0014], ["Ga", 0.1635, 0.3302, 0.9975], ["Ga", 0.3283, 0.6611, 0.0], ["Ga", 0.3368, 0.1695, 0.9996], ["Ga", 0.5027, 0.5059, 0.002], ["Ga", 0.6702, 0.8407, 0.0017], ["Ga", 0.5052, 0.0096, 0.0016], ["Ga", 0.6696, 0.34, 0.9993], ["Ga", 0.8337, 0.6733, 0.0006], ["Ga", 0.8359, 0.1686, 0.0], ["N", 0.1661, 0.6667, 0.0145], ["N", 0.3367, 0.0046, 0.0146], ["N", 0.1707, 0.1698, 0.014], ["N", 0.3314, 0.4964, 0.0135], ["N", 0.4985, 0.8356, 0.0129], ["N", 0.5031, 0.3385, 0.0137], ["N", 0.6674, 0.6718, 0.0149], ["N", 0.8376, 0.0041, 0.0148], ["N", 0.6731, 0.1748, 0.0139], ["N", 0.8338, 0.5057, 0.0134], ["N", 0.0041, 0.8353, 0.0136], ["N", 0.0013, 0.3374, 0.0129], ["Ga", 0.1661, 0.6664, 0.0563], ["Ga", 0.3333, 0.0007, 0.0565], ["Ga", 0.1678, 0.168, 0.056], ["Ga", 0.3321, 0.4987, 0.056], ["Ga", 0.4991, 0.8332, 0.056], ["Ga", 0.5003, 0.3336, 0.0562], ["Ga", 0.667, 0.6671, 0.0569], ["Ga", 0.8343, 0.001, 0.0568], ["Ga", 0.6682, 0.1683, 0.0563], ["Ga", 0.8337, 0.5006, 0.0559], ["Ga", 0.0009, 0.8336, 0.0562], ["Ga", 0.0008, 0.3343, 0.0555], ["N", 0.0, 0.5, 0.0702], ["N", 0.1667, 0.8333, 0.0702], ["N", 0.0, 0.0, 0.0702], ["N", 0.1667, 0.3333, 0.0702], ["N", 0.3333, 0.6667, 0.0702], ["N", 0.3333, 0.1667, 0.0702], ["N", 0.5, 0.5, 0.0702], ["N", 0.6667, 0.8333, 0.0702], ["N", 0.5, 0.0, 0.0702], ["N", 0.6667, 0.3333, 0.0702], ["N", 0.8333, 0.6667, 0.0702], ["N", 0.8333, 0.1667, 0.0702], ["Ga", 0.0, 0.5, 0.1126], ["Ga", 0.1667, 0.8333, 0.1126], ["Ga", 0.0, 0.0, 0.1126], ["Ga", 0.1667, 0.3333, 0.1126], ["Ga", 0.3333, 0.6667, 0.1126], ["Ga", 0.3333, 0.1667, 0.1126], ["Ga", 0.5, 0.5, 0.1126], ["Ga", 0.6667, 0.8333, 0.1126], ["Ga", 0.5, 0.0, 0.1126], ["Ga", 0.6667, 0.3333, 0.1126], ["Ga", 0.8333, 0.6667, 0.1126], ["Ga", 0.8333, 0.1667, 0.1126], ["N", 0.1667, 0.6667, 0.1265], ["N", 0.3333, 1.0, 0.1265], ["N", 0.1667, 0.1667, 0.1265], ["N", 0.3333, 0.5, 0.1265], ["N", 0.5, 0.8333, 0.1265], ["N", 0.5, 0.3333, 0.1265], ["N", 0.6667, 0.6667, 0.1265], ["N", 0.8333, 1.0, 0.1265], ["N", 0.6667, 0.1667, 0.1265], ["N", 0.8333, 0.5, 0.1265], ["N", 0.0, 0.8333, 0.1265], ["N", 1.0, 0.3333, 0.1265], ["Ga", 0.1667, 0.6667, 0.169], ["Ga", 0.3333, 1.0, 0.169], ["Ga", 0.1667, 0.1667, 0.169], ["Ga", 0.3333, 0.5, 0.169], ["Ga", 0.5, 0.8333, 0.169], ["Ga", 0.5, 0.3333, 0.169], ["Ga", 0.6667, 0.6667, 0.169], ["Ga", 0.8333, 1.0, 0.169], ["Ga", 0.6667, 0.1667, 0.169], ["Ga", 0.8333, 0.5, 0.169], ["Ga", 0.0, 0.8333, 0.169], ["Ga", 1.0, 0.3333, 0.169], ["N", 0.0, 0.5, 0.1829], ["N", 0.1667, 0.8333, 0.1829], ["N", 0.0, 0.0, 0.1829], ["N", 0.1667, 0.3333, 0.1829], ["N", 0.3333, 0.6667, 0.1829], ["N", 0.3333, 0.1667, 0.1829], ["N", 0.5, 0.5, 0.1829], ["N", 0.6667, 0.8333, 0.1829], ["N", 0.5, 0.0, 0.1829], ["N", 0.6667, 0.3333, 0.1829], ["N", 0.8333, 0.6667, 0.1829], ["N", 0.8333, 0.1667, 0.1829], ["Ga", 0.0, 0.5, 0.2253], ["Ga", 0.1667, 0.8333, 0.2253], ["Ga", 0.0, 0.0, 0.2253], ["Ga", 0.1667, 0.3333, 0.2253], ["Ga", 0.3333, 0.6667, 0.2253], ["Ga", 0.3333, 0.1667, 0.2253], ["Ga", 0.5, 0.5, 0.2253], ["Ga", 0.6667, 0.8333, 0.2253], ["Ga", 0.5, 0.0, 0.2253], ["Ga", 0.6667, 0.3333, 0.2253], ["Ga", 0.8333, 0.6667, 0.2253], ["Ga", 0.8333, 0.1667, 0.2253], ["N", 0.1667, 0.6667, 0.2392], ["N", 0.3333, 1.0, 0.2392], ["N", 0.1667, 0.1667, 0.2392], ["N", 0.3333, 0.5, 0.2392], ["N", 0.5, 0.8333, 0.2392], ["N", 0.5, 0.3333, 0.2392], ["N", 0.6667, 0.6667, 0.2392], ["N", 0.8333, 1.0, 0.2392], ["N", 0.6667, 0.1667, 0.2392], ["N", 0.8333, 0.5, 0.2392], ["N", 0.0, 0.8333, 0.2392], ["N", 1.0, 0.3333, 0.2392], ["H", 0.3333, 1.0, 0.2613], ["H", 0.1667, 0.1667, 0.2613], ["H", 0.3333, 0.5, 0.2613], ["H", 0.5, 0.8333, 0.2613], ["H", 0.6667, 0.6667, 0.2613], ["H", 0.6667, 0.1667, 0.2613], ["H", 0.8333, 0.5, 0.2613], ["H", 0.0, 0.8333, 0.2613], ["H", 1.0, 0.3333, 0.2613], ["O", 0.3427, 0.7085, 0.8519], ["O", 0.0186, 0.0113, 0.9612], ["O", 0.8941, 0.2953, 0.7228], ["Y", 0.0437, 0.2122, 0.7396], ["Ta", 0.3612, 0.1515, 0.8771], ["Y", 0.6253, 0.4977, 0.8601], ["O", 0.7977, 0.6793, 0.847], ["O", 0.0832, 0.7919, 0.8363], ["Y", 0.6465, 0.4206, 0.68], ["O", 0.8248, 0.8529, 0.7025], ["O", 0.8392, 0.5683, 0.7927], ["O", 0.2216, 0.1741, 0.9059], ["Ta", 0.6738, 0.4916, 0.7676], ["Ta", 0.5511, 0.1999, 0.828], ["N", 0.6514, 0.0274, 0.7615], ["O", 0.619, 0.0763, 0.816], ["O", 0.693, 0.3316, 0.6469], ["Y", 0.3327, 0.4923, 0.6811], ["O", 0.4285, 0.0529, 0.7469], ["O", 0.3559, 0.1787, 0.9597], ["O", 0.2767, 0.4876, 0.7967], ["O", 0.461, 0.0702, 0.8622], ["O", 0.6821, 0.1931, 0.9108], ["N", 0.7379, 0.4142, 0.738], ["Y", 0.3507, 0.3448, 0.934], ["O", 0.9426, 0.9745, 0.8304], ["O", 0.7131, 0.6202, 0.9071], ["Ta", 0.9813, 0.1414, 0.938], ["Ta", 0.8053, 0.9709, 0.6737], ["Ta", 0.0947, 0.3726, 0.8139], ["O", 0.0301, 0.5047, 0.6436], ["O", 0.1658, 0.8508, 0.648], ["O", 0.3264, 0.8302, 0.6963], ["Y", 0.1532, 0.9684, 0.9316], ["N", 0.1449, 0.3062, 0.956], ["O", 0.8444, 0.1435, 0.9602], ["Y", 0.1327, 0.6791, 0.8672], ["Y", 0.6752, 0.8472, 0.7386], ["Ta", 0.932, 0.4857, 0.7287], ["N", 0.6597, 0.9825, 0.6982], ["O", 0.6621, 0.344, 0.9589], ["O", 0.3072, 0.6406, 0.9608], ["Y", 0.3808, 0.8388, 0.939], ["Y", 0.3533, 0.0217, 0.6745], ["Ta", 0.6555, 0.6907, 0.9397], ["N", 0.3603, 0.7853, 0.7799], ["O", 0.2977, 0.4646, 0.8999], ["O", 0.1775, 0.0207, 0.7082], ["O", 0.202, 0.8439, 0.9609], ["O", 0.5088, 0.4846, 0.6543], ["N", 0.6468, 0.8297, 0.6511], ["O", 0.501, 0.302, 0.9065], ["O", 0.8318, 0.1393, 0.6474], ["Y", 0.144, 0.1432, 0.6727], ["Y", 0.9573, 0.3278, 0.6724], ["O", 0.4818, 0.4098, 0.7548], ["O", 0.9464, 0.9976, 0.9053], ["Y", 0.8039, 0.0602, 0.799], ["O", 0.8858, 0.4959, 0.6884], ["O", 0.9962, 0.2611, 0.905], ["O", 0.1851, 0.2787, 0.8306], ["O", 0.3198, 0.1623, 0.6474], ["Y", 0.1152, 0.6715, 0.6742], ["Y", 0.8409, 0.2961, 0.8767], ["O", 0.4822, 0.97, 0.6486], ["Y", 0.1301, 0.4847, 0.9303], ["Y", 0.6524, 0.1567, 0.7252], ["Y", 0.8845, 0.5822, 0.9282], ["Ta", 0.4966, 0.8252, 0.6776], ["O", 0.3754, 0.0575, 0.8058], ["O", 0.0711, 0.5191, 0.83], ["O", 0.9734, 0.4981, 0.8958], ["O", 0.5799, 0.5549, 0.8057], ["Y", 0.9502, 0.8453, 0.8696], ["Y", 0.3498, 0.2006, 0.7347], ["O", 0.5858, 0.3156, 0.7946], ["O", 0.04, 0.7733, 0.9041], ["O", 0.1771, 0.0366, 0.8609], ["O", 0.6837, 0.8439, 0.9618], ["Y", 0.2761, 0.6875, 0.7342], ["O", 0.9625, 0.9808, 0.6479], ["O", 0.7439, 0.6837, 0.7544], ["O", 0.3397, 0.6667, 0.6513], ["O", 0.5101, 0.6116, 0.8576], ["O", 0.2154, 0.1776, 0.773], ["O", 0.9855, 0.2673, 0.7832], ["O", 0.0681, 0.5343, 0.7601], ["O", 0.1579, 0.3329, 0.6506], ["Y", 0.1533, 0.0149, 0.8098], ["O", 0.5245, 0.0387, 0.9615], ["O", 0.7053, 0.342, 0.8509], ["O", 0.5172, 0.5347, 0.9598], ["O", 0.0488, 0.6978, 0.7224], ["O", 0.5083, 0.2179, 0.6997], ["Ta", 0.4751, 0.9825, 0.7797], ["O", 0.8122, 0.6852, 0.9604], ["Y", 0.3822, 0.3555, 0.7999], ["Y", 0.0651, 0.6701, 0.7952], ["Ta", 0.5469, 0.1868, 0.9343], ["O", 0.2662, 0.6892, 0.9049], ["O", 0.9368, 0.235, 0.8419], ["Y", 0.8124, 0.7587, 0.8031], ["O", 0.9039, 0.9999, 0.7564], ["O", 0.9669, 0.1397, 0.6951], ["O", 0.5412, 0.7459, 0.9136], ["O", 0.0385, 0.8461, 0.7797], ["O", 0.9893, 0.5146, 0.9592], ["O", 0.1428, 0.5121, 0.702], ["O", 0.6662, 0.8353, 0.7975], ["Ta", 0.4042, 0.6438, 0.8843], ["Y", 0.0646, 0.1644, 0.8687], ["N", 0.4646, 0.6934, 0.7093], ["Y", 0.9883, 0.8604, 0.7329], ["Y", 0.4599, 0.6871, 0.8123], ["O", 0.3705, 0.026, 0.9153], ["O", 0.2478, 0.3027, 0.7099], ["N", 0.4306, 0.2827, 0.846]]}, "definitions": "The barrier for holes is the channel's valence edge less the insulator's, and that for electrons is the insulator's conduction edge less the channel's. By our own rule, the glass's valence edge passes over one filled level for every 20 anions, which in oxides usually puts it 0.2 to 0.7 eV under the highest, and with nitrogen can put it further. Its conduction edge passes over up to as many empty levels that are spread over fewer than ten atoms.", "run_times": ["r²SCAN and HSE06 on the channel's crystal (4 atoms): 11 s on 16 vCPUs (Intel Xeon).", "melt, quench and vibrations of the glass with PET-MAD, 6 runs (98 atoms): 723 to 1,989 s each on 4 vCPUs (AMD EPYC, Intel Xeon).", "r²SCAN relaxation of the glass in the DFT code, 6 runs (98 atoms): 252 to 1,054 s each on 16 vCPUs (AMD EPYC, Intel Xeon).", "levels of the glass in the DFT code, once with HSE06 and twice with dielectric-dependent PBE0, 6 runs (98 atoms): 212 to 348 s each on 16 vCPUs (AMD EPYC, Intel Xeon).", "melt and quench of the insulator on the channel with PET-MAD, 10 runs (285 atoms): 1,386 to 3,590 s each on 16 vCPUs (AMD EPYC).", "r²SCAN relaxation of the stack in the DFT code, 10 runs (375 atoms): 391 to 868 s each on 16 vCPUs (AMD EPYC, Intel Xeon)."]}